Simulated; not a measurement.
{"formula": "RbNbSe3", "space_group": "Cmc2_1", "property": "Bader charges", "method": {"name": "r²SCAN+rVV10, with Bader's analysis of the density", "program": "our DFT code", "known_error": "In our tests on over 100 crystals, our DFT code's and VASP's mean charges of an element differed by 0.01 e in the median, and by about 0.3 e at most, in perchlorates, where our DFT code's match a calculation with all the electrons."}, "notes": ["A Bader charge is not an oxidation state: in a salt it's usually smaller, and in an alloy it also counts how the atoms share the space.", "Our own script averages the atoms' charges, and gives any maximum of the density on a bond between two like atoms of a non-metal or metalloid to those atoms.", "Electrons between the atoms, as in an electride, count as an atom's unless the density has a maximum there."], "caution": "The crystal's structure or ground state is in some doubt; see the notes after the results.", "structure": {"cell": {"a": 7.359, "b": 12.558, "c": 6.131}, "sites": [["Rb", "4a", 0, 0.1572, 0], ["Nb", "4a", 0, 0.4694, 0.2246], ["Se", "4a", 0, 0.3398, 0.5291], ["Se", "8b", 0.2453, 0.4109, -0.0094]], "relaxed_in": "r²SCAN+rVV10", "starting_structure": "a calculated one from the Open Quantum Materials Database"}, "values": {"mean_charges_e": {"Rb": 0.83, "Nb": 1.7, "Se": -0.84}, "mean_basin_volumes_Å3": {"Rb": 27.4, "Nb": 13.5, "Se": 33.6}}, "ground_state": {"method": "r²SCAN+rVV10", "program": "our DFT code", "energy_above_hull_meV_per_atom": 5, "magnetic_order": "none"}, "notes_on_the_results": {"notes": ["The remaining notes are on the crystal's structure and ground state.", "The crystal's relaxation moved far from the starting structure.", "The ground state's bands, in r²SCAN+rVV10, touch or overlap only slightly, and that functional can close a real gap."]}, "run_times": {"this_property": ["Our DFT code, r²SCAN+rVV10 single point with Bader charges (10 atoms, 336 k-points): 32 s on 16 vCPUs (Intel Xeon)."]}}